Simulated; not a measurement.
{"formula": "YMgInS4", "space_group": "Imma", "property": "doping limits", "method": {"name": "r²SCAN supercells of the charged native defects, at one k-point, corrected for their size, and set against HSE06's band edges", "program": "VASP 6.6.1, with our DFT code for the band edges and the permittivity, and pydefect 0.10.1 for the correction", "known_error": "Where two crystals' limits differed by 0.75 eV or more, the one with the lower value had reached the higher measured carrier density in 26 of 26 p-type pairs, mostly against three oxides, and 36 of 47 n-type ones, and in wide gaps the limits can be too hopeful by 0.7 eV or more."}, "notes": ["The limits are from vacancies of Y, Mg, In and S; interstitial Y, Mg, In and S; the antisites S on Y, S on Mg, S on In, Y on S, Y on Mg, Mg on S, In on S, In on Mg, Mg on Y, Mg on In and In on Y. Net charges are in brackets, with any spin. With its electrons paired, each is taken at its usual charges, or, if it has none, at growing charges of both signs, up to one that is too great for it, and beyond 4 only as far as its ions' full charges lead. Unpaired electrons are tried where one of those states has a level for them. A listed state needn't be the defect's stable one anywhere in the gap, and at a high charge may include carriers that the host traps beside it. The supercell has 56 atoms, and its images lie 11.0 Å apart. There, at one mean-value k-point, away from Γ, VASP relaxed 114 defect structures with PBEsol, and then, with r²SCAN, each defect's best at each charge that it held. A relaxation stops, often at its first step in the second functional, once it is predicted to gain under 4 meV more in the first or 8 meV in the second, and that gain is counted. One that runs out of steps may have up to 50 meV left. The size correction (after Kumagai and Oba) uses a static permittivity of 12.4 to 12.7 by axis.", "A limit is the Fermi level at which the first of these native defects costs nothing, and says nothing of whether a dopant dissolves or is shallow.", "The remaining notes are on the crystal's structure and ground state.", "The gap in r²SCAN is typically 20 to 30% too narrow, by our tests."], "values": {"host_band_gap_eV": 1.72, "p_type_limit_above_valence_band_eV": 1.3, "n_type_limit_below_conduction_band_eV": -0.5, "growth_for_these_limits": "the best for each doping"}, "structure": {"cell": {"a": 7.718, "b": 7.772, "c": 10.917}, "sites": [["Y", "4a", 0, 0, 0], ["Mg", "4c", 0.25, 0.25, 0.25], ["In", "4e", 0, 0.25, 0.6317], ["S", "8h", 0, 0.0213, 0.2485], ["S", "8i", 0.2446, 0.25, 0.0089]], "relaxed_in": "r²SCAN", "starting_structure": "a calculated one from the Alexandria database"}, "ground_state": {"method": "r²SCAN", "program": "our DFT code", "energy_above_hull_meV_per_atom": 28, "magnetic_order": "none"}, "notes_on_the_results": {"notes": ["Aligned by the mean electrostatic potential, HSE06's valence-band top lies 0.41 eV below r²SCAN's, and its conduction-band bottom 0.10 eV above r²SCAN's, whose gap is 1.21 eV with the supercell's settings. The chemical potentials are bounded by the crystal's competing phases, calculated in our DFT code with r²SCAN at 0 K. Any lower form of its own formula is ignored. These energies put the crystal 28 meV per atom above its competing phases of other formulas, which is within the functional's error, so it is taken as level with them, which narrows the chemical potentials' range or fixes them.", "p-type limit: 1.30 eV, counted from the valence-band top into the gap. With the Fermi level there, Y on Mg (+) costs nothing. This is with chemical potentials, counted from the elements at 0 K, of −6.02 eV for Y, −3.35 eV for Mg, −1.98 eV for In and 0.00 eV for S, in equilibrium with elemental S, solid MgS from the Materials Project, solid Y₂S₃ (structure by analogy) and solid MgIn₂S₄ from the Materials Project. The limit depends on how stable solid Y₂S₃ really is, for which only a predicted structure was used.", "In that growth, with the Fermi level at the valence-band top, the formation energies, in the order in which the donors would pin it, are −1.30 eV for Y on Mg (+), −1.17 eV for In on Mg (+), −0.82 eV for interstitial Mg (2+), −0.97 eV for interstitial In (3+), −0.56 eV for interstitial Y (3+), −0.32 eV for the S vacancy (2+), −0.44 eV for Mg on S (4+), −0.05 eV for Y on S (5+), 0.07 eV for In on S (5+), 0.65 eV for In on S (4+, spin 1/2), 0.64 eV for In on S (3+), 0.55 eV for S on Mg (2+), 0.92 eV for Y on S (3+), 1.00 eV for S on In (3+), 0.74 eV for interstitial Y (2+, spin 1/2), 0.98 eV for S on In (2+, spin 1/2), 1.54 eV for Mg on S (3+, spin 1/2), 1.28 eV for interstitial In (2+, spin 1/2), 1.77 eV for In on S (2+, spin 1/2), 2.01 eV for Mg on S (2+), 1.13 eV for S on In (+), 1.26 eV for S on Y (+), 2.74 eV for interstitial In (+), 3.07 eV for In on S (+) and 4.46 eV for Y on S (+). Where a defect costs more at a greater charge, by these energies it never takes that charge with the Fermi level in the gap. For a lower form of In on S (5+) there is only a rough estimate from PBEsol, by which it would pin the Fermi level later. Y on Mg (+) has 6 S at 2.73 Å, where Mg had 6 S at 2.63 Å.", "n-type limit: −0.50 eV, counted from the conduction-band bottom into the gap, and so inside the band. Only with the Fermi level there would Mg on Y (−) cost nothing. This is with chemical potentials, counted from the elements at 0 K, of −4.28 eV for Y, −2.19 eV for Mg, −0.24 eV for In and −1.16 eV for S, in equilibrium with solid MgS from the Materials Project, solid Y₂S₃ (structure by analogy), solid MgIn₂S₄ from the Materials Project and solid InS from the Materials Project. The limit depends on how stable solid Y₂S₃ really is, for which only a predicted structure was used.", "In that growth, with the Fermi level at the conduction-band bottom, the formation energies, in the order in which the acceptors would pin it, are 0.50 eV for Mg on Y (−), 0.59 eV for Mg on In (−), 2.25 eV for the Mg vacancy (2−), 3.49 eV for the In vacancy (3−), 3.91 eV for the Y vacancy (3−), 6.23 eV for S on Y (3−), 4.25 eV for the Y vacancy (2−, spin 1/2), 4.26 eV for interstitial S (2−), 4.43 eV for S on Mg (2−), 4.50 eV for the In vacancy (2−, spin 1/2), 5.69 eV for S on Y (2−, spin 1/2), 3.46 eV for the Mg vacancy (−, spin 1/2), 3.73 eV for Y on S (−), 4.50 eV for S on Mg (−, spin 1/2) and 5.02 eV for S on Y (−). Where a defect costs more at a greater charge, by these energies it never takes that charge with the Fermi level in the gap. Mg on Y (−) has 6 S at 2.62 Å, where Y had 6 S at 2.71 Å.", "S on Y (3+), S on Y (2+), S on Mg (4+) and S on Mg (3+) are left out, since each doesn't hold that charge here, and takes electrons from the valence band or from distant atoms. Y on S (2+), the S vacancy (2−), the S vacancy (−), interstitial S (−), S on Y (5−), S on Y (4−), S on Mg (4−), S on Mg (3−), Y on S (3−), Y on S (2−), Mg on S (2−), Mg on S (−), In on S (−), In on Y (2−), In on Y (−) and In on Mg (−) are left out, since each doesn't hold that charge here, and gives electrons to the conduction band or to distant atoms. Whether a defect holds a charge was tested only in PBEsol or r²SCAN, so a state that is left out might be held with the Fermi level between r²SCAN's band edge and HSE06's. The n-type limit lies beyond r²SCAN's own band edge, so such a state could pin the Fermi level sooner. A hole or an electron in a wide orbital that is made of a band's own states is taken to move with that band's edge from r²SCAN to HSE06. The formation energies above include that change, which is 0.10 eV for interstitial In (2+, spin 1/2), 0.21 eV for Y on S (+), 0.41 eV for the Mg vacancy (−, spin 1/2), 0.41 eV for the In vacancy (2−, spin 1/2) and 0.21 eV for Y on S (−)."]}, "run_times": {"this_property": ["Our DFT code, r²SCAN single point (14 atoms, 3×3×3 k-mesh): 11 s on 4 vCPUs (Intel Xeon).", "Our DFT code, HSE06 single point (14 atoms, 48 k-points): 53 s on 16 vCPUs (Intel Xeon).", "Our DFT code, r²SCAN single point with band energies (14 atoms, 4×4×4 k-mesh, bands at 4 k-points): 18 s on 4 vCPUs (Intel Xeon).", "Our DFT code, r²SCAN DFPT Γ-point phonons, permittivity and Born charges with their ground state (14 atoms, 4×4×4 k-mesh, 5×5×5 k-mesh for the density and further k-points of its own for the field's response): 68 s on 16 vCPUs (AMD EPYC).", "pydefect, finite-size charge corrections, 155 runs: 2 to 3 s each on 4 vCPUs, summing to 5.2 min.", "Its runs, timed or not, include those on the perfect crystal, and any on an element, but not those behind its hull of competing phases."]}}